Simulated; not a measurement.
{"formula": "W3MoSe4S4", "space_group": "P3m1", "property": "Seebeck coefficient against doping and temperature", "of": {"carriers": "holes"}, "method": {"name": "Boltzmann equation at a constant relaxation time, on r²SCAN's bands with spin–orbit coupling and without rVV10", "program": "The DFT code and BoltzTraP2 26.3.1", "known_error": "In our tests on 18 doped crystals with gaps under 1 eV in r²SCAN, it missed 76 measured coefficients by 24 μV/K in the median, and nine in ten by under 100. Our checks add no k-points between the lines that a note describes, so a value can occasionally be off by several times what they show, above all where many bands cross near an edge, as in a supercell."}, "notes": ["Each mass is that of one parabolic band with as many holes and the same conductivity or Seebeck coefficient. Those are of the holes alone, and count the undoped crystal's own among them.", "While one sign of carrier conducts, the coefficient depends on how the relaxation time changes with energy, and not on its length. The second set of values has scattering in proportion to the density of states, which in doped crystals missed measurements by more, nearly always falling short, and sometimes had the wrong sign.", "Doping only moves the Fermi level in the static crystal's bands, which is crude at 10²¹ per cm³. Phonon drag and polarons are left out, and whether the crystal can be so doped or so heated isn't calculated.", "The remaining notes are on the crystal's structure and ground state.", "With spin–orbit coupling a gap in r²SCAN+rVV10 is usually too narrow, so it needn't be nearer the real one than the gap without."], "caution": "Some of these results are doubtful; see the notes after them.", "values": {"net_doping_per_cm3": [1e+18, 1e+19, 1e+20, 1e+21], "seebeck_coefficient_microvolt_per_K": {"300 K": [425, 229, 85, 31], "600 K": [516, 328, 158, 67], "900 K": [60, 376, 218, 100]}, "seebeck_coefficient_with_scattering_by_density_of_states_microvolt_per_K": {"300 K": [398, 198, 24, 8], "600 K": [457, 263, 83, 11], "900 K": [161, 303, 131, 22]}, "seebeck_coefficient_by_axis_microvolt_per_K": {"a": {"300 K": [424, 228, 83, 33], "600 K": [513, 325, 154, 66], "900 K": [53, 372, 214, 98]}, "c": {"300 K": [706, 488, 163, -4], "600 K": [692, 491, 270, 76], "900 K": [356, 503, 307, 122]}}, "conductivity_over_relaxation_time_1e18_per_ohm_m_s": {"300 K": [0.042, 0.42, 3.5, 22], "600 K": [0.036, 0.35, 3.2, 22], "900 K": [0.089, 0.32, 2.8, 21]}, "conductivity_over_relaxation_time_by_axis_1e18_per_ohm_m_s": {"a": {"300 K": [0.063, 0.62, 5.1, 31], "600 K": [0.053, 0.52, 4.6, 30], "900 K": [0.13, 0.46, 4.1, 29]}, "c": {"300 K": [0.00036, 0.0045, 0.2, 3.8], "600 K": [0.0018, 0.019, 0.28, 4.4], "900 K": [0.0064, 0.031, 0.36, 4.6]}}, "undoped_seebeck_coefficient_microvolt_per_K": {"600 K": -200, "900 K": -163}, "undoped_seebeck_coefficient_with_scattering_by_density_of_states_microvolt_per_K": {"600 K": 41, "900 K": -20}, "undoped_seebeck_coefficient_by_axis_microvolt_per_K": {"a": {"600 K": -206, "900 K": -169}, "c": {"600 K": 462, "900 K": null}}, "undoped_conductivity_over_relaxation_time_1e18_per_ohm_m_s": {"600 K": 0.0051, "900 K": 0.09}, "undoped_conductivity_over_relaxation_time_by_axis_1e18_per_ohm_m_s": {"a": {"600 K": 0.0076, "900 K": 0.13}, "c": {"600 K": 0.00013, "900 K": 0.0053}}, "undoped_carriers_of_each_sign_per_cm3": {"600 K": 5.5e+16, "900 K": 1.1e+18}, "fermi_level_below_the_valence_band_top_eV": {"300 K": [-0.07, -0.01, 0.11, 0.38], "600 K": [-0.2, -0.07, 0.08, 0.36], "900 K": [-0.31, -0.17, 0.03, 0.34]}, "conductivity_mass_in_electron_masses": {"300 K": [0.67, 0.68, 0.81, 1.3], "600 K": [0.78, 0.8, 0.89, 1.3], "900 K": [0.91, 0.92, 0.99, 1.3]}, "seebeck_mass_in_electron_masses": {"300 K": [0.59, 0.57, 0.64, 1.0], "600 K": [0.63, 0.64, 0.71, 1.1], "900 K": [0.74, 0.75, 0.81, 1.2]}, "highest_power_factor_over_relaxation_time_1e10_W_per_m_K2_s": {"300 K": 2.5, "600 K": 9.7, "900 K": 21}, "doping_at_that_power_factor_per_cm3": {"300 K": 3e+19, "600 K": 1e+21, "900 K": 1e+21}, "seebeck_coefficient_at_that_power_factor_microvolt_per_K": {"300 K": 144, "600 K": 67, "900 K": 100}, "with_a_coefficient_of_at_least_100_microvolt_per_K": {"highest_power_factor_over_relaxation_time_1e10_W_per_m_K2_s": {"600 K": 8.8}, "doping_at_that_power_factor_per_cm3": {"600 K": 3e+20}, "seebeck_coefficient_at_that_power_factor_microvolt_per_K": {"600 K": 102}}, "gap_of_these_bands_eV": 0.73}, "structure": {"cell": {"a": 3.232, "c": 25.643}, "sites": [["W", "1a", 0, 0, 0], ["W", "1a", 0, 0, 0.4918], ["W", "1b", "1/3", "2/3", 0.2501], ["Mo", "1b", "1/3", "2/3", 0.7416], ["Se", "1a", 0, 0, 0.6759], ["Se", "1a", 0, 0, 0.8072], ["Se", "1b", "1/3", "2/3", 0.0659], ["Se", "1b", "1/3", "2/3", 0.9341], ["S", "1a", 0, 0, 0.1899], ["S", "1a", 0, 0, 0.3102], ["S", "1b", "1/3", "2/3", 0.4316], ["S", "1b", "1/3", "2/3", 0.5519]], "relaxed_in": "r²SCAN+rVV10", "starting_structure": "a calculated one from the Alexandria database"}, "ground_state": {"method": "r²SCAN+rVV10", "program": "dft", "energy_above_hull_meV_per_atom": 14, "magnetic_order": "none"}, "notes_on_the_results": {"notes": ["The undoped crystal's own electrons and holes change the coefficient by 10 μV/K or more up to 10¹⁹ per cm³ at 900 K, and the second set's often at heavier doping and lower temperature too. Those values hang on the gap, and on giving electrons and holes the same relaxation time. r²SCAN usually makes a gap too narrow. HSE06 gives these bands a gap of 0.95 eV.", "The bands have a gap of 0.73 eV, against a gap of 0.88 eV without spin–orbit coupling.", "The sums count the calculated bands' states within 1.2 eV of the band edges, with BoltzTraP2's limit on the Fermi function's argument (fd._FD_XMAX) set to 60. For the second set, our script finds the mean squared velocity at each energy in bins of 0.005 meV, on up to eight randomly shifted k-meshes.", "BoltzTraP2 interpolated the bands from 615 k-points that symmetry leaves distinct, and misses further points near the edges by about 1 meV. The crystal's lattice planes lie up to 25.6 Å apart, so each k-point near a band edge was put on a line of 16 across the zone, at right angles to those planes. As a check, the sums were repeated with lines of half as many, and with a Fourier series that is smoother from one line to the next, each time with other random shifts. That changes the given tables of Seebeck coefficients and conductivities by 4% or less, with a coefficient's size taken as at least 86 μV/K and at most 500. Any that it changes by over 5%, or doesn't give, is null, as is an axis's coefficient wherever its conductivity is. So is any mass or power factor that rests on one, or itself changes by over 10%, or whose best doping isn't settled.", "The undoped values hang on the gap, and the coefficient above all on the assumption that electrons and holes have the same relaxation time. At 600 K the two sets disagree even in its sign, so the bands alone don't settle it. At 600 K they hold only for a perfect crystal, since a real one's defects can outnumber so few carriers. At 300 K so few carriers cross the gap that they aren't given.", "The values without an axis are for grains of all orientations side by side. It can conduct under 5% as well along c as it does at best, so the coefficient there is of little use, and a few carriers of the other sign can set it.", "The highest power factor is sought among the dopings of 10¹⁷ to 10²¹ per cm³ that give the coefficient the carriers' own sign, and leave the Fermi level within 0.5 eV of the gap. At 600 and 900 K it is still rising at one of those limits. At 600 K its coefficient is under 100 μV/K in size, so the carriers' own conduction of heat would leave a poor thermoelectric.", "The remaining notes are on the crystal's structure and ground state.", "The crystal's relaxation moved far from the starting structure.", "At its size, the gap in r²SCAN+rVV10 is typically 20 to 40% too narrow, by our tests, and can be under half the real one."]}, "run_times": {"this_property": ["r²SCAN single point, 2 runs (12 atoms): 8 s (49 k-points) and 17 s (225 k-points) on 4 vCPUs (AMD EPYC).", "r²SCAN single point with band energies (12 atoms, 144 k-points, bands at 122 k-points): 20 s on 16 vCPUs (AMD EPYC).", "r²SCAN single point with band energies (12 atoms, 144 k-points, bands at 21 k-points): 25 s on 4 vCPUs (AMD EPYC).", "r²SCAN+SOC single point with band energies, 3 runs (12 atoms, 144 k-points): from 28 s (bands at 27 k-points) to 47 s (bands at 63 k-points) on 16 vCPUs (Intel Xeon), summing to 1.8 min.", "r²SCAN+SOC single point with band energies, 3 runs (12 atoms, 144 k-points): from 3.0 min (bands at 180 k-points) to 5.3 min (bands at 179 k-points) on 16 vCPUs (Intel Xeon), summing to 12 min.", "BoltzTraP2, band interpolation and Boltzmann transport, 3 runs (12 atoms, 20 bands): from 40 s (315 irreducible k-points) to 2.2 min (615 irreducible k-points) on 4 vCPUs (Intel Xeon), summing to 4.7 min.", "Together these used 4.0 vCPU-hours."]}}